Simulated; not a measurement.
{"formula": "RbSmMo2O8", "space_group": "Pbcn", "property": "point defect", "of": {"defect": "Sm on Mo's site"}, "method": {"name": "r²SCAN supercell at one k-point, searched from several starting structures in PBEsol, corrected for its size, and set against HSE06's band edges, with the 4f electrons of Sm held in the core, as many as Sm³⁺ has", "program": "VASP 6.6.1, with our DFT code for the band edges and the permittivity, and pydefect 0.10.1 for the correction", "known_error": "This sort of defect wasn't checked systematically, but donors' levels deeper than 0.1 eV were 0.4 eV from measured ones on average, and anion vacancies' 0.6 eV; any level at which the 4f shell of Sm gains or loses an electron is missing, and so is any charge that needs one; formation energies were 0.5 eV off for Schottky and Frenkel pairs, nearly all in halides, and a like calculation of neutral oxygen vacancies was 0.8 eV off."}, "notes": ["Each charge's spin was chosen at a k-point that splits degenerate levels, and in PBEsol unless another came close there, so a higher one may be the true one. This Sm has no valence electron left to give once the defect's charge is −3, so at −1 the further holes are on the host's atoms. Only the nearest neighbours are listed, so longer bonds may be left out.", "The remaining notes are on the crystal's structure and ground state.", "Sm is calculated as trivalent, with its 4f electrons held in the core, so their moment and levels are left out. Its PAW file is pslibrary's, regenerated with an added f projector that was set by agreement with VASP.", "Sm's empty 4f level may really lie below the conduction band, and narrow the gap.", "The gap in r²SCAN is usually too narrow, unless a real 4f level lies inside it."], "caution": "Some of these results are doubtful; see the notes after them.", "structure": {"cell": {"a": 5.142, "b": 19.161, "c": 8.147}, "sites": [["Rb", "4c", 0, 0.2282, 0.25], ["Sm", "4c", 0, 0.9945, 0.25], ["Mo", "8d", 0.0208, 0.4011, 0.5134], ["O", "8d", 0.1017, 0.3174, 0.9783], ["O", "8d", 0.2253, 0.4037, 0.3393], ["O", "8d", 0.2473, 0.4641, 0.0019], ["O", "8d", 0.2369, 0.41, 0.6834]], "relaxed_in": "r²SCAN", "starting_structure": "a measured one from the Crystallography Open Database"}, "values": {"stable_charges": null, "transition_levels": null, "formation_energy_with_fermi_level_at_valence_band_top_eV": null, "formation_energy_with_fermi_level_in_mid_gap_eV": null}, "ground_state": {"method": "r²SCAN", "program": "our DFT code", "energy_above_hull_meV_per_atom": 0, "magnetic_order_without_4f_moments": "none"}, "notes_on_the_results": {"notes": ["Charges from +1 to −3 were calculated, in a supercell of 96 atoms whose images lie 9.6 Å apart. There, at one mean-value k-point, away from Γ, VASP relaxed 22 defect structures with PBEsol, and then, with r²SCAN, the best at each charge that the defect held. A relaxation stops, often at its first step in the second functional, once it is predicted to gain under 4 meV more in the first or 8 meV in the second, and that gain is counted. One that runs out of steps may have up to 50 meV left. The size correction (after Kumagai and Oba) uses a static permittivity taken as 6.3 to 10.8 by axis. In our DFT code's perturbation theory with r²SCAN a polar vibration is too near zero in frequency to fix the permittivity, and that vibration is taken as real and very soft.", "The band edges are HSE06's, by our DFT code, 5.1 eV apart. Aligned by the mean electrostatic potential, HSE06's valence-band top lies 0.71 eV below r²SCAN's, and its conduction-band bottom 0.36 eV above r²SCAN's, whose gap is 4.03 eV with the supercell's settings. The 4f electrons of Sm are held in the core, so any band edge, level or trapping that they would bring is left out. Unless it is said below, a deep level stays put while those edges move, so its depth changes by that edge's shift.", "The defect's levels aren't settled, since at a charge of −1 a run didn't finish or didn't settle.", "The study goes on without counting those runs of the defect, so none of the numbers below is settled. As the Fermi level rises through the gap, the defect's charge goes from +1 to 0, then −1, then −2, then −3. (+1/0) lies 1.07 eV above the valence-band top and 4.03 eV below the conduction-band bottom. (0/−1) lies 2.96 eV above the valence-band top and 2.15 eV below the conduction-band bottom. (−1/−2) lies 3.29 eV above the valence-band top and 1.81 eV below the conduction-band bottom. (−2/−3) lies 3.91 eV above the valence-band top and 1.19 eV below the conduction-band bottom.", "At a charge of −3, it has 4 O at 2.08 to 2.32 Å, where Mo had 4 O at 1.72 to 1.84 Å. At a charge of −2, with one unpaired electron and 94% of the atoms' spin on one O, it has 7 O at 2.21 to 2.69 Å, where Mo had 5 O at 1.72 to 2.81 Å. At a charge of −1, it has 6 O at 2.20 to 2.52 Å, where Mo had 4 O at 1.72 to 1.84 Å, and lies 0.3 Å off the site, and one O atom has moved 2.0 Å off its site, and two O have formed a bond of 1.49 Å. At a charge of 0, with one unpaired electron and 94% of the atoms' spin on two O, it has 6 O at 2.16 to 2.48 Å, where Mo had 4 O at 1.72 to 1.84 Å, and lies 0.3 Å off the site, and one O atom has moved 2.2 Å off its site, and two O have formed a bond of 1.33 Å. At a charge of +1, with two unpaired electrons and 81% of the atoms' spin on two O, it has 7 O at 2.11 to 2.57 Å, where Mo had 4 O at 1.72 to 1.84 Å, and lies 0.5 Å off the site, and 2 O atoms have moved 1.2 to 1.6 Å off their sites, and two O have formed a bond of 1.26 Å.", "Formation energy, not settled: 4.20 eV with the Fermi level in mid-gap (3.13 eV at the valence-band top and −0.96 eV at the conduction-band bottom), under the conditions of growth that favour the defect most, with chemical potentials, counted from the elements at 0 K, of −7.95 eV for Sm and −6.04 eV for Mo, in equilibrium with O₂ gas at 1000 K and 1 bar, solid Rb₂MoO₄ from the Materials Project and solid Sm₂MoO₆ from the Materials Project. Under the conditions that favour it least, it costs 3.56 eV more. Where the energy is below zero, the defect would form until it had moved the Fermi level.", "At a charge of −1 the defect can capture a hole from the valence-band top, which frees 2.96 eV. Its luminescence isn't settled, since its levels aren't, so these numbers are only for information. The atoms then move, by 4.4 amu^½ Å in mass-weighted distance, and give 1.45 eV to phonons, so the emission peaks at 1.51 eV. Of that relaxation, 0.28 eV is the correction for the cell's size, mostly for the ions' polarisation beyond it. The motion and its forces are only those within the cell. By the forces that set off that motion, the phonons' mean energy is 61 meV, and so the Huang–Rhys factor is 24. That makes the band 0.70 eV wide at half its height in the cold, and 0.77 eV at 300 K. The two states' parabolas cross 0.39 eV up, which is the classical barrier to capture without light. Any error in HSE06's gap passes into these energies.", "At a charge of −1 at least one starting structure didn't settle, or rearranged the whole cell, and is left out.", "The remaining notes are on the crystal's structure and ground state.", "Learned potentials relaxed some other structures of this formula and put them higher, and DFT didn't calculate them, so one may still be lower."]}, "run_times": {"this_property": ["Our DFT code, r²SCAN single point (48 atoms, 12 k-points): 25 s on 4 vCPUs (Intel Xeon).", "Our DFT code, HSE06 single point with band energies (48 atoms, 8 k-points, bands at 1 k-point): 2.6 min on 32 vCPUs (Intel Xeon).", "Our DFT code, r²SCAN single point with band energies (48 atoms, 24 k-points, bands at 4 k-points): 14 s on 16 vCPUs (AMD EPYC).", "Our DFT code, r²SCAN DFPT Γ-point phonons, permittivity and Born charges with their ground state (48 atoms, 12 k-points): 37 min on 16 vCPUs (Intel Xeon).", "pydefect, finite-size charge corrections, 23 runs: 2 to 4 s each on 4 vCPUs, summing to 60 s.", "Its runs, timed or not, include those on the perfect crystal, and any on an element, but not those behind its hull of competing phases."]}}